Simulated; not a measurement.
{"formula": "ZrGe2", "space_group": "Cmcm", "property": "surface energy and work function", "of": {"face": "(0 0 1)", "termination": "half a plane of ZrGe2, with ZrGe2 at 1.88 Å beneath it as cut"}, "method": {"name": "r²SCAN on a slab", "program": "dft", "known_error": "In our r²SCAN tests, work functions were 0.2 eV too low on average and up to 0.7 (37 faces of 16 crystals), and five elements' mean surface energies within 21% of measurement; compounds' are untested."}, "notes": ["The surface stress is rough: in our test on one face of a metal, it went from 0.8 to 1.9 N/m with the mesh and the thickness.", "The cut leaves half of one plane on each side, and a face that ends in a whole plane can have very different values.", "The cut breaks 20.6 Zr–Ge (2.78 to 2.89 Å), 10.3 Ge–Ge (2.57 to 2.68 Å) and 3.4 Zr–Zr (3.74 Å) bonds per nm², for the two new faces together.", "The slab is bare and stoichiometric. A learned potential (PET-OMat) chose its cut and starting positions, from which r²SCAN relaxed it. A reconstruction may have been missed, and no other thickness was tried."], "structure": {"cell": {"a": 3.815, "b": 15.235, "c": 3.77}, "sites": [["Zr", "4c", 0, 0.1062, 0.25], ["Ge", "4c", 0, 0.4425, 0.25], ["Ge", "4c", 0, 0.7496, 0.25]], "relaxed_in": "r²SCAN", "starting_structure": "a measured one from the Crystallography Open Database", "slab": {"atoms": 48, "thickness_A": 15.1, "surface_cell": {"a": 3.81, "b": 15.24, "gamma": 90.0}}}, "values": {"surface_energy_J_per_m2": 1.26, "work_function_eV": 4.38, "tensile_surface_stress_averaged_over_directions_N_per_m": 1.8, "outer_atoms_move_out_from_slab_middle_A": {"Ge": {"least": -0.05, "greatest": 0.07}, "Zr": -0.19}}, "ground_state": {"method": "r²SCAN", "program": "dft", "energy_above_hull_meV_per_atom": 0, "magnetic_order": "none"}, "notes_on_the_results": {"notes": ["Another cut of this face gives 1.21 J/m²."]}, "run_times": {"this_property": ["The learned potential PET-OMat, screening and relaxations of candidate slabs, 3 runs (at most 112 atoms): from 22 s (1 face) to 2.5 min (13 faces) on 16 vCPUs (AMD EPYC), summing to 3.6 min.", "r²SCAN relaxation in a fixed cell, 4 runs (cell with vacuum): from 62 s (12 atoms, 100 k-points, 3 steps) to 8.8 min (48 atoms, 30 k-points, 5 steps) on 16 vCPUs (AMD EPYC), summing to 14 min.", "r²SCAN single point, 8 runs: from 9 s (12 atoms, 225 k-points, cell with vacuum) to 3.2 min (48 atoms, 60 k-points, cell with vacuum) on 16 vCPUs (AMD EPYC), summing to 6.2 min.", "Together these used 6.4 vCPU-hours.", "These runs were for 4 cuts of its faces together."]}}